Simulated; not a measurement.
{"series": "A radical breaks one of a surface atom's bonds (the surface: Ge(100)-(2×1), with one Cl on each dimer atom; the site: 1; the bond: to *GeCl (a dimer bond); the atom's end groups: Cl; the atom's bonds to the solid: 3; the atom that the radical attacks: the reacting one)", "what_changes": "the etchant", "about": "These values are gathered from the members' own records, and the series may have further members that aren't given here. A pair of members is compared in the methods that have both. The methods disagree on it if two put it in opposite orders, each by more than any stated margin, and it's otherwise too close to tell if one is within that margin. Signs are counted likewise. A percentage is null where the mean size is within the margin. Agreement between methods doesn't show that they're right.", "quantities": [{"quantity": "the adsorption energy, in eV", "methods_and_checks": ["Plane-wave PAW DFT on slabs in the DFT code, with no zero-point terms. A learned potential proposed the structures, r²SCAN+rVV10 converged them, and any other method is a single point on those. For five abstractions of H from silanes and germane by H or Br atoms in the gas, whose measured activation energies are 0.03 to 0.22 eV, r²SCAN+rVV10 and HSE06-D3(BJ) gave no barrier, and CCSD(T) on r²SCAN+rVV10's paths was 67% too low, so all missed our mark. The highest step of one atom's removal didn't predict the measured activation energies of eight whole etches of Si and SiO₂, and missed our mark. Three of those, all by halogens or their atoms, had a stage for which no path to a stable product was found, and the other five were off by 0.8 eV on average (about 80%). RPBE has no dispersion term, so can put a state that dispersion binds, as it does a large adsorbed molecule, far too high. The methods' agreement is therefore also counted without it. A value “on a cluster” is a hybrid's on the slab, corrected to the named method on a cluster that is cut from it, and so isn't independent of that hybrid's."], "members": [{"member": "Br", "note": "Its own record lists a doubt. A search for the etchant's first reaction there has a record of its own.", "HSE06-D3(BJ)": -0.26, "rev-vdW-DF2": -0.43, "RPBE": 0.28, "ωB97M-V on a cluster": -0.18}, {"member": "H", "note": "Its own record lists a doubt. Here the adsorbed radical has already lost most of its spin, and so is chemically bound.", "r²SCAN+rVV10": -0.54, "HSE06-D3(BJ)": -0.38, "rev-vdW-DF2": -0.68, "RPBE": -0.37}]}, {"quantity": "the reaction energy, in eV", "methods_and_checks": ["Plane-wave PAW DFT on slabs in the DFT code, with no zero-point terms. A learned potential proposed the structures, r²SCAN+rVV10 converged them, and any other method is a single point on those. For five abstractions of H from silanes and germane by H or Br atoms in the gas, whose measured activation energies are 0.03 to 0.22 eV, r²SCAN+rVV10 and HSE06-D3(BJ) gave no barrier, and CCSD(T) on r²SCAN+rVV10's paths was 67% too low, so all missed our mark. The highest step of one atom's removal didn't predict the measured activation energies of eight whole etches of Si and SiO₂, and missed our mark. Three of those, all by halogens or their atoms, had a stage for which no path to a stable product was found, and the other five were off by 0.8 eV on average (about 80%). RPBE has no dispersion term, so can put a state that dispersion binds, as it does a large adsorbed molecule, far too high. The methods' agreement is therefore also counted without it. A value “on a cluster” is a hybrid's on the slab, corrected to the named method on a cluster that is cut from it, and so isn't independent of that hybrid's."], "members": [{"member": "Br", "note": "Its own record lists a doubt. A search for the etchant's first reaction there has a record of its own.", "r²SCAN+rVV10": -1.33, "HSE06-D3(BJ)": -1.27, "rev-vdW-DF2": -1.33, "RPBE": -0.45, "ωB97M-V on a cluster": -1.18}, {"member": "Cl", "note": "Its own record lists a doubt.", "r²SCAN+rVV10": -1.74, "HSE06-D3(BJ)": -1.67, "rev-vdW-DF2": -1.75, "RPBE": -0.96, "ωB97M-V on a cluster": -1.7}, {"member": "F", "note": "Its own record lists a doubt. One of its states has partly filled levels, and so no true spin state. It's to the lowest product found. The path's own is -3.04 eV in r²SCAN+rVV10.", "r²SCAN+rVV10": -3.31, "HSE06-D3(BJ)": -3.05, "rev-vdW-DF2": -3.47, "RPBE": -2.85, "ωB97M-V on a cluster": -3.21}, {"member": "H", "note": "Its own record lists a doubt.", "r²SCAN+rVV10": -1.46, "HSE06-D3(BJ)": -1.36, "rev-vdW-DF2": -1.56, "RPBE": -1.15, "ωB97M-V on a cluster": -1.5}], "agreement": {"margin": 0.03, "all methods but RPBE and ωB97M-V on a cluster": {"on_each_member's_sign": {"agree": 4, "disagree": 0}, "on_each_pair's_order": {"agree": 6, "disagree": 0}}, "all methods": {"on_each_member's_sign": {"agree": 4, "disagree": 0}, "on_each_pair's_order": {"agree": 5, "disagree": 1}}, "HSE06-D3(BJ) against r²SCAN+rVV10": {"on_each_member's_sign": {"agree": 4, "disagree": 0}, "on_each_pair's_order": {"agree": 6, "disagree": 0}, "mean_difference": 0.123, "mean_absolute_difference_as_percent_of_the_mean_size": 6.3, "mean_absolute_difference_in_changes_between_members_as_percent_of_their_mean_size": 10.1}, "rev-vdW-DF2 against r²SCAN+rVV10": {"on_each_member's_sign": {"agree": 4, "disagree": 0}, "on_each_pair's_order": {"agree": 6, "disagree": 0}, "mean_difference": -0.0675, "mean_absolute_difference_as_percent_of_the_mean_size": 3.4, "mean_absolute_difference_in_changes_between_members_as_percent_of_their_mean_size": 9.2}, "RPBE against r²SCAN+rVV10": {"on_each_member's_sign": {"agree": 4, "disagree": 0}, "on_each_pair's_order": {"agree": 5, "disagree": 1}, "mean_difference": 0.608, "mean_absolute_difference_as_percent_of_the_mean_size": 31.0, "mean_absolute_difference_in_changes_between_members_as_percent_of_their_mean_size": 32.6}, "ωB97M-V on a cluster against r²SCAN+rVV10": {"on_each_member's_sign": {"agree": 4, "disagree": 0}, "on_each_pair's_order": {"agree": 6, "disagree": 0}, "mean_difference": 0.0625, "mean_absolute_difference_as_percent_of_the_mean_size": 4.2, "mean_absolute_difference_in_changes_between_members_as_percent_of_their_mean_size": 10.1}}}]}